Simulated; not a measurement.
{"formula": "Cs2MnP4O12", "space_group": "P2_1/c", "property": "Bader charges", "method": {"name": "r²SCAN+U (U = 1.7 eV on Mn), with Bader's analysis of the density", "program": "our DFT code", "known_error": "In our tests on over 100 crystals, our DFT code's and VASP's mean charges of an element differed by 0.01 e in the median, and by about 0.3 e at most, in perchlorates, where our DFT code's match a calculation with all the electrons."}, "notes": ["Sites are numbered by element in the order of the structure's list, and are given only where an element's atoms differ by 0.05 e or more.", "A Bader charge is not an oxidation state: in a salt it's usually smaller, and in an alloy it also counts how the atoms share the space.", "Our own script averages the atoms' charges, and gives any maximum of the density on a bond between two like atoms of a non-metal or metalloid to those atoms.", "The remaining notes are on the crystal's structure and ground state.", "In our tests on oxides of divalent Mn or Ni, the gap in r²SCAN with a U was mostly too narrow, by up to 1.8 eV.", "r²SCAN+U can choose the wrong magnetic order, or give one to a crystal that really has none."], "structure": {"cell": {"a": 7.996, "b": 13.307, "c": 12.618, "beta": 116.21}, "sites": [["Cs", "4e", 0.0606, 0.1216, 0.1353], ["Cs", "4e", 0.429, 0.1254, 0.8431], ["Mn", "4e", 0.2465, 0.1448, 0.4865], ["P", "4e", 0.0831, 0.5922, 0.9132], ["P", "4e", 0.1088, 0.6876, 0.7034], ["P", "4e", 0.4273, 0.6738, 0.331], ["P", "4e", 0.4466, 0.574, 0.1215], ["O", "4e", 0.0596, 0.2461, 0.3466], ["O", "4e", 0.0867, 0.0155, 0.3828], ["O", "4e", 0.0931, 0.1366, 0.5938], ["O", "4e", 0.1149, 0.5977, 0.6364], ["O", "4e", 0.1536, 0.6619, 0.8378], ["O", "4e", 0.2413, 0.6171, 0.0427], ["O", "4e", 0.2932, 0.7482, 0.229], ["O", "4e", 0.3339, 0.6231, 0.3946], ["O", "4e", 0.392, 0.2274, 0.1004], ["O", "4e", 0.4147, 0.1429, 0.3899], ["O", "4e", 0.4525, 0.0362, 0.6046], ["O", "4e", 0.4623, 0.5885, 0.2519]], "relaxed_in": "r²SCAN+U (U = 1.7 eV on Mn)", "starting_structure": "a measured one from the Crystallography Open Database"}, "values": {"mean_charges_e": {"Cs": 0.92, "Mn": 1.65, "P": 3.87, "O": -1.58}, "charges_of_unlike_sites_e": {"O1": -1.57, "O2": -1.56, "O3": -1.57, "O4": -1.56, "O5": -1.62, "O6": -1.61, "O7": -1.62, "O8": -1.56, "O9": -1.57, "O10": -1.56, "O11": -1.55, "O12": -1.62}, "mean_basin_volumes_Å3": {"Cs": 35.4, "Mn": 10.2, "P": 3.0, "O": 16.8}}, "ground_state": {"method": "r²SCAN+U", "program": "our DFT code", "energy_above_hull_meV_per_atom": 0, "magnetic_order": "antiferromagnetic"}, "notes_on_the_results": {"notes": ["The basins leave out 2% of the cell, where the density is under 0.001 electrons per bohr³."]}, "run_times": {"this_property": ["Our DFT code, r²SCAN+U single point with Bader charges (76 atoms, 45 k-points, spin-polarised): 6.3 min on 16 vCPUs (AMD EPYC)."]}}